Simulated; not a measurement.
{"title": "On β-ZrF₄(100) with one added ZrF₄ unit, one Zr atom takes 1 Br in exchange for the surface's halide", "sort": "ligand exchange", "process": "A model of a step in thermal atomic layer etching. Materials and reagents are varied systematically, so this pair needn't be a known or workable etch.", "surface": "β-ZrF₄(100) with one added ZrF₄ unit. The reacting atom is the added Zr. As prepared it has 6 F as neighbours, of which 2 F are terminal. But the starting surface here is a rebuilt form that a search found, 0.06 eV below the prepared one in r²SCAN+rVV10, in which the Zr atom has 6 F as neighbours.", "notation": "Each energy is that of its equation's right side less the left, so it's negative where energy is released. What isn't in square brackets is a gas.", "series": [{"series": "On fluorides and fluorinated surfaces, a metal atom takes 1 Br in exchange for the surface's halide", "what_changes": "the surface", "here": "β-ZrF₄(100) with one added ZrF₄ unit"}, {"series": "On surfaces of ZrF₄, a metal atom takes 1 Br in exchange for the surface's halide", "what_changes": "the face or the site", "here": "β-ZrF₄(100) with one added ZrF₄ unit"}, {"series": "On β-ZrF₄(100) with one added ZrF₄ unit, one Zr atom takes 1 of an anionic ligand in exchange for the surface's halide", "what_changes": "the ligand", "here": "Br"}, {"series": "On β-ZrF₄(100) with one added ZrF₄ unit, one Zr atom takes one Br after another", "what_changes": "their number", "here": 1}], "method": {"slab": "The slab was cut from the crystal, at r²SCAN+rVV10's lattice, as a stoichiometric and nonpolar one whose ending the learned potential PET-MAD chose. Both its sides were relaxed in r²SCAN+rVV10 before its lowest atoms were held. One formula unit was then put on top, in the lowest place that the potential found, as a model of a rough surface. A search with that potential then led to a lower form of its top, which DFT confirmed and relaxed. For this record DFT relaxed all but the 54 held atoms of the slab's 165 (Zr₃₃F₁₃₂), in a periodic cell of 12.59 by 12.59 Å at 75° (1.54 nm²) that is 35 Å high.", "dft": "Plane-wave PAW DFT in our DFT code, with a cutoff of 570 eV (around which the plane waves fade out), the Γ point alone, Gaussian smearing of 0.02 eV and a dipole correction. Each gas is one molecule in a box, at the same cutoff. Structures were converged on r²SCAN+rVV10's own forces, to 0.03 eV/Å unless a doubt says otherwise, by our optimiser, in which a learned potential only chooses the next point. Each energy is then a single point with a search for lower electronic states, magnetic ones included. The values in HSE06-D3(BJ), rev-vdW-DF2, RPBE and ωB97M-V are such single points on r²SCAN+rVV10's structures, and not those methods' own minima or saddles. RPBE has no dispersion term, so can put a state that dispersion binds, as it does a large adsorbed molecule, far too high.", "search": "Each changed surface was searched with the potential PET-MAD-S 1.6, learned from r²SCAN without spin, with D3(BJ) added, in 144 to 480 relaxations from random starts, short hot dynamics, ligands placed anew and hops of anions. Only forms in which every ligand is whole and bonded to the reacting atom, and no other metal atom has moved by over 1.6 Å, were counted. Those counts include a deeper search, from new starts and with more moves of anions, for the surface without its Zr atom and 4 F. The vacancy was also searched without the limit on moves, which gained 0.1 eV at most. More starts were then made from these states' forms and their relatives' (with other ligands, or more or fewer, on this slab or a like one), and most were first relaxed and ranked with a second learned potential. Such a start led DFT to the given form of [the starting surface] and [the surface with 1 Br on its Zr atom and 1 F fewer]. This record's counts and times leave out that ranking, and the starts that weren't kept. Molecules' shapes and spins were searched with the learned potential OrbMol-v2. DFT relaxed the lowest one or few of each, and its own lowest is given. A lower form may exist.", "crystal": "The bulk crystal is ZrF₄ in the space group C2/c, relaxed in r²SCAN+rVV10, with a 3×3×4 mesh of k-points."}, "known_errors": ["This sort missed our check against the temperatures at which chlorosilanes and TiCl₄ begin to etch fluoride powders, which tests only an order. Over 17 cases, the energy of an atom's whole removal from one flat face in r²SCAN+rVV10 put 28 of 38 like pairs (74%) in the measured order, where the mark was 75% and chance gives 50%. Those cases rest on seven slabs, and no other ligand or sort of surface was tested.", "A search with twice the effort and another seed led DFT to a form of one of the changed surfaces over 0.1 eV lower in 11 of 46 repeated cases (by up to 1.33 eV). Those repeats were made without any deeper search. On halides, slabs with 1.5 to 2.1 times the atoms changed 12 cases' energies by 0.076 eV on average (2.1% of their mean size), and by at most 0.22. VASP, on the same structures and where it found the same total moments, changed 26 cases' energies by 0.035 eV on average (1.3% of their mean size), and by at most 0.18. A finer k-mesh changed 24 cases' energies by 0.007 eV on average (0.2% of their mean size), and by at most 0.08.", "With two or more ligands on the atom, one search alone can miss a far lower form. ", "Molecules and crystals passed our check of the changes between like cases, against measured or tabulated enthalpies, which include the vibrations that these energies lack. r²SCAN+rVV10's mean errors, with their shares of the enthalpies' mean size, were 0.17 eV (5%) for 19 sublimations of halides, 0.10 eV (9%) for 13 gaseous dimers and adducts, 0.31 eV (33%) for 9 gas reactions that each exchange two to four F for Cl (half of it from InF₃ alone) and 0.33 eV (35%) for 4 reactions that form gaseous acetylacetonates. In the first two groups its values mostly lie above the enthalpies. On r²SCAN+rVV10's structures the four shares were 4, 8, 50 and 52% in HSE06-D3(BJ); 11, 10, 39 and 46% in rev-vdW-DF2; 43, 42, 41 and 53% in RPBE; 4, 5, 35 and 24% in ωB97M-V.", "Energies are electronic ones, extrapolated to no smearing, with no zero-point, thermal or entropy terms and no spin–orbit coupling. They hold for this slab and coverage, and the slab's size wasn't varied for this case.", "These are differences between minima. No barrier was calculated, nor any decomposition of the ligands, and each gas is the one written molecule, though some would condense or form larger ones."], "values": [{"quantity": "energy to take up the last ligand from its acid", "definition": "[the starting surface] + HBr → [the surface with 1 Br on its Zr atom and 1 F fewer] + HF", "eV": {"r²SCAN+rVV10": 0.24, "HSE06-D3(BJ)": 0.15, "rev-vdW-DF2": 0.28, "RPBE": 0.33, "ωB97M-V": 0.29}, "agreement": "The 4 methods with dispersion agree on the sign, and span 0.14 eV, or 58% of r²SCAN+rVV10's value. RPBE, without dispersion, has the same sign as r²SCAN+rVV10."}, {"quantity": "energy for the atom to leave with its ligands", "definition": "[the surface with 1 Br on its Zr atom and 1 F fewer] → [the surface without its Zr atom and 4 F] + ZrF₃Br", "eV": {"r²SCAN+rVV10": 2.03, "HSE06-D3(BJ)": 1.51, "rev-vdW-DF2": 1.16, "RPBE": -0.97, "ωB97M-V": 2.04}, "agreement": "The 4 methods with dispersion agree on the sign, and span 0.88 eV, or 43% of r²SCAN+rVV10's value. RPBE, without dispersion, has the opposite sign to r²SCAN+rVV10."}, {"quantity": "energy for the atom to leave as its plain halide", "definition": "[the starting surface] → [the surface without its Zr atom and 4 F] + ZrF₄", "eV": {"r²SCAN+rVV10": 2.1, "HSE06-D3(BJ)": 1.54, "rev-vdW-DF2": 1.21, "RPBE": -0.87, "ωB97M-V": 2.12}, "agreement": "The 4 methods with dispersion agree on the sign, and span 0.91 eV, or 43% of r²SCAN+rVV10's value. RPBE, without dispersion, has the opposite sign to r²SCAN+rVV10."}, {"quantity": "energy of the whole removal from this site", "definition": "[the starting surface] + HBr → [the surface without its Zr atom and 4 F] + ZrF₃Br + HF", "eV": {"r²SCAN+rVV10": 2.28, "HSE06-D3(BJ)": 1.66, "rev-vdW-DF2": 1.44, "RPBE": -0.64, "ωB97M-V": 2.33}, "agreement": "The 4 methods with dispersion agree on the sign, and span 0.89 eV, or 39% of r²SCAN+rVV10's value. RPBE, without dispersion, has the opposite sign to r²SCAN+rVV10."}, {"quantity": "energy of the whole removal from the bulk crystal", "definition": "[one Zr atom's share of the bulk crystal] + HBr → ZrF₃Br + HF", "eV": {"r²SCAN+rVV10": 2.77, "HSE06-D3(BJ)": 2.41, "rev-vdW-DF2": 2.12, "RPBE": 0.61, "ωB97M-V": 2.83}, "agreement": "The 4 methods with dispersion agree on the sign, and span 0.71 eV, or 26% of r²SCAN+rVV10's value. RPBE, without dispersion, has the same sign as r²SCAN+rVV10."}, {"quantity": "energy to take up the last ligand from another reagent", "definition": "[the starting surface] + SiBr₄ → [the surface with 1 Br on its Zr atom and 1 F fewer] + SiFBr₃", "eV": {"r²SCAN+rVV10": -0.31, "HSE06-D3(BJ)": -0.25, "rev-vdW-DF2": -0.2, "RPBE": -0.12, "ωB97M-V": -0.25}, "agreement": "The 4 methods with dispersion agree on the sign, and span 0.11 eV, or 35% of r²SCAN+rVV10's value. RPBE, without dispersion, has the same sign as r²SCAN+rVV10."}, {"quantity": "energy of the whole removal from this site by that reagent", "definition": "[the starting surface] + SiBr₄ → [the surface without its Zr atom and 4 F] + ZrF₃Br + SiFBr₃", "eV": {"r²SCAN+rVV10": 1.73, "HSE06-D3(BJ)": 1.26, "rev-vdW-DF2": 0.96, "RPBE": -1.1, "ωB97M-V": 1.79}, "agreement": "The 4 methods with dispersion agree on the sign, and span 0.83 eV, or 48% of r²SCAN+rVV10's value. RPBE, without dispersion, has the opposite sign to r²SCAN+rVV10."}], "notes": ["HSE06-D3(BJ), rev-vdW-DF2 and above all RPBE put the prepared surface below the rebuilt one, which shifts their values wherever only one side is rebuilt."], "states": {"about": "All of these are r²SCAN+rVV10's, unless a key names another method. An atom's number is its place in the cell, and a bonded neighbour is any atom within about 1.3 times the sum of the covalent radii. A slab's gap and edges are those of the whole thin slab at its k-points, surface states and underside included, so they aren't the material's own. Where a molecule has no bound empty level, its LUMO is a state of its box. The dipole is the whole cell's, and is positive where its positive end is on top. Numbers differ from state to state. Positions are those of the reacting atom, its ligands and their bonded neighbours, or of the atoms around a vacancy, with the vacuum along +z.", "each": [{"state": "the starting surface", "formula": "Zr₃₃F₁₃₂", "other_starts_relaxed_by_dft_lie_higher_by_eV": [0.06], "bonded_neighbours_Å": {"Zr161": "F164 1.88, F146 2.00, F165 2.04, F162 2.07, F141 2.07, F163 2.08"}, "bonds_that_tie_it_to_the_surface_Å": {"Zr161": [2.0, 2.04, 2.07, 2.07, 2.08]}, "bader_charges_e": {"Zr161": 2.88}, "gap_eV": {"r²SCAN+rVV10": 5.35, "HSE06-D3(BJ)": 6.89}, "band_edges_from_the_vacuum_eV": {"r²SCAN+rVV10": {"highest_filled": -10.2, "lowest_empty": -4.84}, "HSE06-D3(BJ)": {"highest_filled": -11.37, "lowest_empty": -4.48}}, "dipole_e_Å": 0.36, "positions_Å": "F141 9.02 8.54 17.37; F146 10.94 7.50 18.76; Zr161 9.47 8.69 19.39; F162 7.69 9.72 19.18; F163 10.50 10.39 18.79; F164 9.75 8.88 21.24; F165 8.31 7.00 19.41"}, {"state": "the surface with 1 Br on its Zr atom and 1 F fewer", "formula": "Zr₃₃BrF₁₃₁", "other_starts_relaxed_by_dft_lie_higher_by_eV": [0.09, 0.09, 0.11, 0.28], "bonded_neighbours_Å": {"Zr161": "F146 1.99, F164 2.04, F141 2.06, F162 2.07, F163 2.08, Br165 2.48"}, "bonds_that_tie_it_to_the_surface_Å": {"Zr161": [1.99, 2.04, 2.06, 2.07, 2.08]}, "ligands'_bonds_to_metal_atoms_Å": ["Br: Br165–Zr161 2.48"], "rise_from_its_starting_place_Å": 0.0, "bader_charges_e": {"Zr161": 2.75, "Br165": -0.54}, "gap_eV": {"r²SCAN+rVV10": 3.98, "HSE06-D3(BJ)": 4.92}, "band_edges_from_the_vacuum_eV": {"r²SCAN+rVV10": {"highest_filled": -8.75, "lowest_empty": -4.77}, "HSE06-D3(BJ)": {"highest_filled": -9.31, "lowest_empty": -4.39}}, "dipole_e_Å": 0.42, "positions_Å": "F141 9.02 8.54 17.38; F146 10.94 7.50 18.75; Zr161 9.47 8.68 19.39; F162 7.69 9.72 19.18; F163 10.50 10.39 18.78; F164 8.31 7.00 19.40; Br165 9.87 8.91 21.83"}, {"state": "HBr", "formula": "HBr", "bonded_neighbours_Å": {"H1": "Br2 1.42"}, "bader_charges_e": {"H1": 0.13, "Br2": -0.13}}, {"state": "HF", "formula": "HF", "bonded_neighbours_Å": {"H1": "F2 0.92"}, "bader_charges_e": {"H1": 0.72, "F2": -0.72}}, {"state": "the surface without its Zr atom and 4 F", "formula": "Zr₃₂F₁₂₈", "other_starts_relaxed_by_dft_lie_higher_by_eV": [0.28], "bonded_neighbours_Å": {"F141": "Zr21 1.88", "F160": "Zr23 1.87", "Zr21": "F141 1.88, F142 1.91, F114 2.12, F111 2.14, F127 2.17, F110 2.21, F128 2.25", "Zr30": "F147 1.87, F128 2.02, F117 2.04, F134 2.04, F139 2.05, F109 2.12", "Zr26": "F148 1.87, F118 2.07, F122 2.08, F120 2.08, F125 2.10, F126 2.15, F121 2.20", "Zr22": "8 F at 2.07 to 2.14"}, "gap_eV": {"r²SCAN+rVV10": 5.56, "HSE06-D3(BJ)": 7.06}, "dipole_e_Å": 0.02, "positions_Å": "Zr21 5.99 9.62 17.95; Zr22 8.85 8.41 15.14; Zr26 12.36 7.21 17.04; Zr30 7.30 5.73 17.91; F141 6.92 10.15 19.50; F160 11.33 11.30 18.92"}, {"state": "ZrF₃Br", "formula": "ZrBrF₃", "bonded_neighbours_Å": {"Zr1": "F2 1.89, F3 1.89, F4 1.89, Br5 2.50"}, "bader_charges_e": {"Zr1": 2.63, "F2": -0.68, "F3": -0.68, "F4": -0.68, "Br5": -0.6}, "homo_lumo_gap_eV": {"r²SCAN+rVV10": 5.69, "HSE06-D3(BJ)": 6.57}, "positions_Å": "Zr1 8.20 8.30 8.04; F2 8.32 9.48 6.56; F3 8.08 6.53 7.40; F4 9.78 8.47 9.07; Br5 6.20 8.85 9.43"}, {"state": "ZrF₄", "formula": "ZrF₄", "bonded_neighbours_Å": {"Zr1": "F5 1.90, F3 1.90, F2 1.90, F4 1.90"}, "bader_charges_e": {"Zr1": 2.75, "F5": -0.69}}, {"state": "SiBr₄", "formula": "SiBr₄", "bonded_neighbours_Å": {"Si1": "Br4 2.19, Br3 2.19, Br5 2.19, Br2 2.19"}, "bader_charges_e": {"Si1": 2.72, "Br5": -0.68}}, {"state": "SiFBr₃", "formula": "SiBr₃F", "bonded_neighbours_Å": {"Si1": "F2 1.58, Br3 2.18, Br4 2.18, Br5 2.18"}, "bader_charges_e": {"Si1": 2.94, "F2": -0.86, "Br5": -0.69}}]}, "run_times": ["r²SCAN+rVV10 relaxation in our DFT code, with the learned potential PET-MAD choosing the steps, 11 runs (160 to 165 atoms): 61 to 391 s each on 16 vCPUs (AMD EPYC, AMD EPYC 9755, Intel Xeon).", "r²SCAN+rVV10 single point in our DFT code, with a search for lower electronic states, 11 runs (160 to 165 atoms): 142 to 458 s each on 16 vCPUs (AMD EPYC, AMD EPYC 9755, Intel Xeon, Intel Xeon 6975P-C).", "search for low forms with the learned potential PET-MAD and D3(BJ), 5 runs (160 to 165 atoms): 2,609 to 4,687 s each on 16 vCPUs (AMD EPYC, Intel Xeon).", "search for low forms with the learned potential PET-MAD and D3(BJ) (165 atoms): 3,458 s on 32 vCPUs (AMD EPYC).", "rev-vdW-DF2 single point in our DFT code, with a search for lower electronic states, 4 runs (160 to 165 atoms): 96 to 187 s each on 16 vCPUs (AMD EPYC, AMD EPYC 9755).", "RPBE single point in our DFT code, with a search for lower electronic states, 4 runs (160 to 165 atoms): 77 to 178 s each on 16 vCPUs (AMD EPYC, AMD EPYC 9755).", "HSE06-D3(BJ) single point in our DFT code, with a search for lower electronic states, 2 runs (165 atoms): 23 to 24 s each on one H100.", "ωB97M-V single point in our DFT code, with a search for lower electronic states, 2 runs (165 atoms): 79 to 81 s each on one H100.", "search for a molecule's low forms with the learned potential OrbMol-v2, 6 runs (2 to 5 atoms): 9 to 17 s each on 8 vCPUs (AMD EPYC, Intel Xeon).", "r²SCAN+rVV10 relaxation of a molecule in our DFT code, with the learned potential OrbMol-v2 choosing the steps, 6 runs (2 to 5 atoms): 12 to 18 s each on 16 vCPUs (AMD EPYC).", "r²SCAN+rVV10 single point of a molecule in our DFT code, with a search for lower electronic states, 6 runs (2 to 5 atoms): 32 to 153 s each on 8 vCPUs (AMD EPYC, Intel Xeon).", "rev-vdW-DF2 single point of a molecule in our DFT code, with a search for lower electronic states, 6 runs (2 to 5 atoms): 18 to 61 s each on 8 vCPUs (AMD EPYC, Intel Xeon).", "RPBE single point of a molecule in our DFT code, with a search for lower electronic states, 6 runs (2 to 5 atoms): 9 to 30 s each on 8 vCPUs (AMD EPYC, Intel Xeon).", "HSE06-D3(BJ) single point of a molecule in our DFT code, with a search for lower electronic states, 2 runs (2 atoms): 19 to 21 s each on 8 vCPUs (AMD EPYC).", "ωB97M-V single point of a molecule in our DFT code, with a search for lower electronic states, 2 runs (2 atoms): 59 to 66 s each on 8 vCPUs (AMD EPYC).", "HSE06-D3(BJ) single point in our DFT code, with a search for lower electronic states, 2 runs (160 atoms): 21 to 22 s each on one H200.", "ωB97M-V single point in our DFT code, with a search for lower electronic states, 2 runs (160 atoms): 59 to 61 s each on one H200.", "HSE06-D3(BJ) single point of a molecule in our DFT code, with a search for lower electronic states (5 atoms): 44 s on 16 vCPUs (Intel Xeon).", "ωB97M-V single point of a molecule in our DFT code, with a search for lower electronic states (5 atoms): 124 s on 16 vCPUs (Intel Xeon).", "HSE06-D3(BJ) single point of a molecule in our DFT code, with a search for lower electronic states, 3 runs (5 atoms): 11 to 12 s each on one H200.", "ωB97M-V single point of a molecule in our DFT code, with a search for lower electronic states, 2 runs (5 atoms): 14 to 17 s each on one H200.", "ωB97M-V single point of a molecule in our DFT code, with a search for lower electronic states (5 atoms): 17 s on one H100.", "r²SCAN+rVV10 single point of the bulk crystal in our DFT code, with a search for lower electronic states (30 atoms): 18 s on 16 vCPUs (AMD EPYC).", "rev-vdW-DF2 single point of the bulk crystal in our DFT code, with a search for lower electronic states (30 atoms): 11 s on 16 vCPUs (AMD EPYC).", "RPBE single point of the bulk crystal in our DFT code, with a search for lower electronic states (30 atoms): 10 s on 16 vCPUs (AMD EPYC).", "HSE06-D3(BJ) single point of the bulk crystal in our DFT code, with a search for lower electronic states (30 atoms): 23 s on one H200.", "ωB97M-V single point of the bulk crystal in our DFT code, with a search for lower electronic states (30 atoms): 36 s on one H200."]}